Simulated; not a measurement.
{"formula": "RbLiBeBr4", "space_group": "P2_1/m", "property": "band gap", "method": {"name": "HSE06, without phonons or spin–orbit coupling, but for the values that name the coupling", "program": "dft"}, "structure": {"cell": {"a": 5.872, "b": 7.242, "c": 9.448, "beta": 109.76}, "sites": [["Rb", "2e", 0.1713, 0.25, 0.3918], ["Li", "2e", 0.3771, 0.25, 0.9972], ["Be", "2e", 0.6662, 0.25, 0.7949], ["Br", "2e", 0.7816, 0.25, 0.6011], ["Br", "2e", 0.9556, 0.25, 0.0084], ["Br", "4f", 0.4281, 0.0087, 0.7861]], "relaxed_in": "r²SCAN+rVV10", "starting_structure": "a calculated one from the Alexandria database"}, "values": {"band_gap_eV": 5.35, "gap_type": "direct", "valence_top_at": "Γ", "conduction_bottom_at": "Γ", "least_direct_gap_eV": 5.35, "band_gap_with_spin_orbit_eV": 5.32}, "ground_state": {"method": "r²SCAN+rVV10", "program": "dft", "energy_above_hull_meV_per_atom": 21, "band_gap_eV": 4.81, "magnetic_order": "none"}, "notes_on_the_results": {"notes": ["The gap with spin–orbit coupling is HSE06's, less the 0.03 eV that the coupling takes from the gap in r²SCAN on this structure."], "on_the_method": {"known_error": "In our tests on ten ionic halides to which it gave 4 to 6 eV, HSE06 was 1.1 to 2.6 eV narrower than the measured band gap."}}, "run_times": {"this_property": ["HSE06 single point with band energies (14 atoms, 16 k-points, bands at 2 k-points): 12 s on 16 vCPUs (Intel Xeon).", "r²SCAN single point (14 atoms, 24 k-points): 8 s on 4 vCPUs (Intel Xeon).", "r²SCAN single point (14 atoms, 112 k-points): 5 s on 16 vCPUs (Intel Xeon).", "r²SCAN single point with band energies (14 atoms, 24 k-points, bands at 76 k-points): 4 s on 16 vCPUs (AMD EPYC).", "r²SCAN single point with band energies (14 atoms, 24 k-points, bands at 5 k-points): 9 s on 4 vCPUs (Intel Xeon).", "r²SCAN+SOC single point with band energies (14 atoms, 24 k-points, with a search for the band edges over many further k-points): 12 s on 16 vCPUs (Intel Xeon).", "Together these used 9.9 vCPU-minutes.", "Of these, the runs added for a study of the band edges with spin–orbit coupling (methods run: r²SCAN, r²SCAN+SOC) used 6.7 vCPU-minutes.", "A calculation may also rest on runs that weren't added for it."]}}